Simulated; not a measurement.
{"formula": "Hf4GaPN2", "space_group": "P-6m2", "property": "orbital make-up of the electronic states", "method": {"name": "r²SCAN, with Löwdin's projections of the states", "program": "our DFT code", "known_error": "In our tests on 61 crystals, our DFT code and VASP agreed within 0.05 eV on a centre and 1 point on a share nine times in ten, but another choice of orbitals often changes a share by 10 to 60% of itself, and typically moves a centre by 0.1 eV, or by 0.3 for an early metal's d and 0.7 for a metal's p."}, "notes": ["Our DFT code projects the states on free atoms' orbitals, made orthogonal by Löwdin's method, and our own script averages over energy, so counts and shares are approximate.", "A shell's centre is the mean energy of the middle 80% of its filled states, over all its element's atoms, and its marks are the means around their 10% and 90% points. Its count includes its share of the bonds, so a formally empty shell has one too.", "What a shell has below the lowest energy that is counted, as in the 2s bands of N, O and F, is left out, so its count can be short.", "Energies are from the Fermi level, and states are counted down to −12 eV, or −17 for Ga 4s. A shell may have gaps between its marks, so its centre is a mean and needn't be a level. Weight in a distant band can pull a mark far out, and the centre too.", "Densities of states are of both spins, and are converged to about 5%, except beside narrow peaks and in dips. Those at the Fermi level are averaged over about 0.1 eV, so beside a steep edge they take in its tail.", "The rest of the states lies in shells that aren't named, such as most elements' outer s, or in no orbital, as between the atoms. Most metals' empty p shells aren't projected on, so their neighbours' counts and shares take in part of that weight.", "These states are calculated without spin–orbit coupling, which would split Hf 5d."], "values": {"filled_shells": {"Hf 5d": {"electrons_per_atom": 2.8, "centre_eV": -3.55, "lower_mark_eV": -7.1, "upper_mark_eV": -0.7}, "Ga 4s": {"electrons_per_atom": 1.2, "centre_eV": -6.6, "lower_mark_eV": -8.9, "upper_mark_eV": -3.9}, "Ga 4p": {"electrons_per_atom": 2.2, "centre_eV": -2.81, "lower_mark_eV": -7.0, "upper_mark_eV": -1.2}, "P 3p": {"electrons_per_atom": 3.7, "centre_eV": -3.93, "lower_mark_eV": -6.3, "upper_mark_eV": -1.5}, "N 2p": {"electrons_per_atom": 4.0, "centre_eV": -5.87, "lower_mark_eV": -7.2, "upper_mark_eV": -4.4}}, "states_at_the_fermi_level_per_eV_per_atom": 0.3, "mean_states_per_eV_per_atom_in_ranges_from_the_fermi_level": {"−1.5 to 0 eV": 0.3, "−0.3 to 0 eV": 0.23, "0 to 0.3 eV": 0.28, "0 to 1.5 eV": 0.42}, "shares_at_the_fermi_level_percent": {"Hf 5d": 72, "Ga 4p": 13, "N 2p": 5, "P 3p": 3, "Ga 4s": 2, "the rest": 6}, "states_at_the_fermi_level_per_eV_per_atom_of_its_element": {"Hf 5d": 0.43, "Ga 4s": 0.036, "Ga 4p": 0.3, "P 3p": 0.063, "N 2p": 0.062}}, "structure": {"cell": {"a": 3.29, "c": 12.805}, "sites": [["Hf", "2g", 0, 0, 0.3625], ["Hf", "2h", "1/3", "2/3", 0.1689], ["Ga", "1a", 0, 0, 0], ["P", "1d", "1/3", "2/3", 0.5], ["N", "2i", "2/3", "1/3", 0.2631]], "relaxed_in": "r²SCAN", "starting_structure": "a calculated one from the Open Quantum Materials Database"}, "ground_state": {"method": "r²SCAN", "program": "our DFT code", "energy_above_hull_meV_per_atom": 96, "magnetic_order": "none"}, "notes_on_the_results": {"notes": ["Within 1.5 eV of the Fermi level the density of states, per eV and atom and averaged over about 0.1 eV, is highest (0.60) at +1.20 eV. Within 1.5 eV of the Fermi level it is lowest (0.17) at −0.40 eV."]}, "run_times": {"this_property": ["Our DFT code, r²SCAN single point with density of states (8 atoms, 432 k-points, 2,645-point k-mesh for the density of states): 58 s on 4 vCPUs (AMD EPYC)."]}}